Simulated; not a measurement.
{"formula": "CaSb2Te4", "space_group": "R-3m", "property": "electric field gradients and quadrupole couplings", "method": {"name": "r²SCAN+rVV10", "program": "dft", "known_error": "In our tests on 74 crystals, 83 quadrupole couplings of various elements lay typically 10% from the measured ones, and within 25% four times in five, though small ones can be far off."}, "notes": ["The gradients are for atoms at rest. Vzz is the tensor's principal value of largest size. A coupling is the size of eQVzz/h, for the isotope's tabulated quadrupole moment Q (Stone, IAEA, INDC(NDS)-0833, 2021). A site's number counts its element's sites in the structure's order.", "Spin–orbit coupling is left out, which can move the gradients at and beside Sb and Te. In our tests it moved some heavy elements' by next to nothing, and Bi's in Bi₂Se₃ by over half.", "The remaining notes are on the crystal's structure and ground state.", "The ground state's two gaps alone don't show whether spin–orbit coupling has inverted the bands.", "Without spin–orbit coupling, a narrow gap in r²SCAN+rVV10 of a compound of Sb, Te, Hg or Tl can be too wide as well as too narrow.", "With spin–orbit coupling a gap in r²SCAN+rVV10 is usually too narrow, unless the bands are inverted, so it needn't be nearer the real one than the gap without."], "values": {"sites": {"Ca": {"Vzz_1e21_V_per_m2": -0.56, "asymmetry": 0.0, "isotope": "43Ca", "quadrupole_coupling_size_MHz": 0.556, "highest_NQR_line_MHz": 0.119}, "Sb": {"Vzz_1e21_V_per_m2": 0.71, "asymmetry": 0.0, "Vzz_axis": "along c", "isotope": "121Sb", "quadrupole_coupling_size_MHz": 9.35, "highest_NQR_line_MHz": 2.8}, "Te1": {"Vzz_1e21_V_per_m2": -8.78, "asymmetry": 0.0}, "Te2": {"Vzz_1e21_V_per_m2": 10.0, "asymmetry": 0.0}}}, "structure": {"cell": {"a": 4.341, "c": 42.361}, "sites": [["Ca", "3a", 0, 0, 0], ["Sb", "6c", 0, 0, 0.4254], ["Te", "6c", 0, 0, 0.1309], ["Te", "6c", 0, 0, 0.2885]], "relaxed_in": "r²SCAN+rVV10", "starting_structure": "a calculated one, made by putting other elements into a structure from the Materials Project or the Crystallography Open Database and relaxing it with the learned potential PET-OMat"}, "ground_state": {"method": "r²SCAN+rVV10", "program": "dft", "energy_above_hull_meV_per_atom": 39, "magnetic_order": "none"}, "notes_on_the_results": {"notes": ["By Löwdin's projections, Sb's p orbital along the axis of Vzz holds 0.88 electrons, and the two across it 0.89 each on average. These counts move charge from anions to cations, so they compare only between sites with like neighbours, and to about 0.03 electron. In our tests an imbalance of under 0.2 electron followed the gradient poorly."]}, "run_times": {"this_property": ["r²SCAN+rVV10 single point with electric field gradients (7 atoms, 196 k-points): 12 s on 4 vCPUs (AMD EPYC).", "r²SCAN+rVV10 single point (7 atoms, 196 k-points): 19 s on 4 vCPUs (AMD EPYC).", "Together these used 2.1 vCPU-minutes."]}}